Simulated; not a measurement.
{"formula": "CrMoO4", "space_group": "I4_1md", "property": "effective masses", "method": {"name": "r²SCAN+U without spin–orbit coupling or phonons, as the bare bands' conductivity masses, averaged over each edge's carriers at 300 K", "program": "The DFT code and BoltzTraP2 26.3.1", "known_error": "We have no test on magnets, whose masses depend strongly on the functional and the U."}, "notes": ["A carrier's mass is the harmonic mean over directions.", "The distance to the next band is the least at one k-point, among the states within 0.1 eV of the edge.", "A density-of-states mass is that of one band with both spins which would hold as many carriers.", "The moments are held in their order, which a real crystal may have lost at 300 K. Another order, even of nearly the same energy, can halve or double a heavy mass.", "These masses can depend strongly on the U, and with the same U two codes differed by a quarter in one of our tests. Real carriers in such a crystal may hop as small polarons, which are left out.", "Coordinates of k are in the reciprocal axes of the conventional cell.", "The remaining notes are on the crystal's structure and ground state.", "The gap in r²SCAN+U may be too narrow, but a U on Mo or W can also open a gap in a crystal that is really a metal.", "r²SCAN+U can choose the wrong magnetic order, or give one to a crystal that really has none."], "caution": "Some of these results are doubtful; see the notes after them.", "values": {"electron_mass_mₑ": 2.1, "electron_masses_by_direction_mₑ": {"in the ab plane": 2.0, "along c": 2.5}, "electron_density_of_states_mass_mₑ": 3.0, "effective_density_of_conduction_states_at_300_K_per_cm3": 1.3e+20, "conduction_bottom_at": "near k = (0.19, 0.19, 0)", "distance_to_the_next_conduction_band_of_its_spin_eV": 0.26, "distance_to_the_conduction_bottom_of_the_other_spin_eV": 0.85, "hole_mass_mₑ": 1.8, "hole_masses_by_direction_mₑ": {"in the ab plane": 1.9, "along c": 1.6}, "hole_density_of_states_mass_mₑ": 1.7, "effective_density_of_valence_states_at_300_K_per_cm3": 5.5e+19, "valence_top_at": "near k = (0, 0, 0.69)", "distance_to_the_next_valence_band_of_its_spin_eV": 0.33, "distance_to_the_valence_top_of_the_other_spin_eV": 1.2}, "structure": {"cell": {"a": 6.424, "c": 6.166}, "sites": [["Cr", "4a", 0, 0, 0], ["Mo", "4a", 0, 0, 0.485], ["O", "8b", 0, 0.193, 0.2477], ["O", "8b", 0, 0.2039, 0.7603]], "relaxed_in": "r²SCAN+U (U = 1 eV on Cr and 2.7 eV on Mo)", "starting_structure": "a calculated one from the Alexandria database"}, "ground_state": {"method": "r²SCAN+U", "program": "dft", "energy_above_hull_meV_per_atom": 0, "magnetic_order": "ferromagnetic"}, "notes_on_the_results": {"notes": ["HSE06 puts the valence top at zone-boundary point k = (0.5, 0.5, 0.5), so the holes' masses may differ from these.", "The gap of these bands, 0.96 eV, is well under HSE06's, 1.61, but HSE06 can overstate the gaps of such compounds, so either may be the nearer."]}, "run_times": {"this_property": ["r²SCAN+U single point with band energies, 5 runs (12 atoms, 7×7×7 k-mesh, spin-polarised): from 15 s (bands at 59 k-points) to 33 s (bands at 320 k-points) on 16 vCPUs (AMD EPYC), summing to 2.2 min.", "r²SCAN+U single point with band energies (12 atoms, 7×7×7 k-mesh, bands at 1 k-point, spin-polarised): 19 s on 4 vCPUs (AMD EPYC).", "BoltzTraP2, band interpolation and Boltzmann transport (12 atoms, 7 bands, 533 irreducible k-points): 12 s on 4 vCPUs (AMD EPYC).", "Together these used 37 vCPU-minutes."]}}